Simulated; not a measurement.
{"formula": "Ba5Ta4O15", "space_group": "P-3m1", "property": "an insulator's gap by self-consistent GW, with excitons in the screening", "method": {"name": "QSGW with the vertex, starting from the crystal as relaxed in r²SCAN", "program": "VASP 6.6.1; our DFT code", "as_run": ["QSGW with the vertex, by VASP on top of our DFT code's G₀W₀, on the structure that r²SCAN relaxed in our DFT code, without spin–orbit coupling or phonons. Starting from HSE06, the levels and orbitals are iterated in both G and the screening, first plainly and then with the attraction between electrons and holes in the screening."], "by_quantity": ["band gap, least direct gap: QSGW with the vertex"], "in_general": "Quasiparticle self-consistent GW, with a vertex that adds the attraction between electrons and holes to its screening, and so removes most of plain QSGW's excess. A like method missed measured gaps by 0.3 eV on average over 101 crystals (Großmann and colleagues, 2025). Spin–orbit coupling and phonons, which both narrow gaps, are left out. Our DFT code calculates the first step and VASP the further cycles. Our own scripts extrapolate the first step in plane waves and k-points, add the cycles' change, corrected for their coarse mesh, and interpolate onto denser bands.", "caveats": ["The vertex's step is from 4 k-points, with 80 filled bands and 31 empty ones. The numerical error is about ±0.35 eV, its largest part from the vertex's bands and cycles."]}, "notes": ["QSGW with the vertex, by VASP on top of our DFT code's G₀W₀, on the structure that r²SCAN relaxed in our DFT code, without spin–orbit coupling or phonons. Starting from HSE06, the levels and orbitals are iterated in both G and the screening, first plainly and then with the attraction between electrons and holes in the screening.", "The attraction between electrons and holes makes the electrons screen more strongly, and that is what narrows the gap."], "structure": {"cell": {"a": 5.8, "c": 11.849}, "sites": [["Ba", "1a", 0, 0, 0], ["Ba", "2d", "1/3", "2/3", 0.2114], ["Ba", "2d", "1/3", "2/3", 0.5679], ["Ta", "2c", 0, 0, 0.3137], ["Ta", "2d", "1/3", "2/3", 0.8962], ["O", "3e", 0.5, 0, 0], ["O", "6i", 0.1633, 0.8367, 0.3859], ["O", "6i", 0.1689, 0.8311, 0.8093]], "relaxed_in": "r²SCAN", "starting_structure": "a measured one from the Crystallography Open Database"}, "values": {"band_gap_by_QSGW_with_the_vertex_in_eV": 5.9, "least_direct_gap_by_QSGW_with_the_vertex_in_eV": 5.93}, "notes_on_the_results": {"notes": ["Band gap by QSGW with the vertex: 5.90 eV, indirect, from A to Γ. At their nearest, the two edges' k-points lie 0.27 Å⁻¹ apart. The least direct gap is 5.93 eV, at A. Other k-points, in another valley or along a flat band, lie so near an edge in energy that whether the gap is direct is too close to tell. Taken at face value, the conduction band is 0.03 eV higher at A than at Γ.", "Between the two edge states HSE06 gives a gap of 4.55 eV, one step of GW from it gives 5.37, QSGW gives 6.13 and QSGW with the vertex gives 5.90.", "Spin–orbit coupling narrows r²SCAN's gap by 0.11 eV, which isn't included."], "on_the_method": {"uncertainty_of_the_calculation": {"band gap": "0.35 eV"}}}, "run_times": {"this_calculation": ["Our DFT code, G₀W₀@HSE06 quasiparticle energies with their ground state (24 atoms, 9 k-points, 880 bands, 100 eV screening cutoff): 71 min on 4 vCPUs (AMD EPYC).", "Our DFT code, G₀W₀@HSE06 quasiparticle energies with their ground state (24 atoms, 18 k-points, 880 bands, 100 eV screening cutoff): 9.4 min on 16 vCPUs (AMD EPYC).", "Our DFT code, G₀W₀@r²SCAN quasiparticle energies with their ground state, 2 runs (24 atoms, 4 k-points): 90 s (880 bands, 100 eV screening cutoff) and 3.6 min (967 bands, 105 eV screening cutoff) on 4 vCPUs (AMD EPYC).", "Our DFT code, G₀W₀@r²SCAN quasiparticle energies with their ground state (24 atoms, 4 k-points, 1,785 bands, 165 eV screening cutoff): 5.9 min on 16 vCPUs (AMD EPYC).", "Our DFT code, G₀W₀@r²SCAN quasiparticle energies with their ground state (24 atoms, 4 k-points, 3,410 bands, 260 eV screening cutoff): 8.4 min on 60 vCPUs (AMD EPYC).", "Our DFT code, r²SCAN single point with band energies (24 atoms, 36 k-points, bands at 5 k-points): 13 s on 4 vCPUs (AMD EPYC).", "Our DFT code, r²SCAN+SOC single point with band energies (24 atoms, 36 k-points, with a search for the band edges over many further k-points): 3.6 min on 16 vCPUs (AMD EPYC)."]}}